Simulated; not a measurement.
{"property": "capture of carriers at a defect's level", "host": "monoclinic HfO₂", "formula": "HfO2", "space_group": "P2_1/c", "defect": "Re on a site of Hf", "symbol": "Re_Hf", "level": "(+2/+1)", "series": ["Capture at the levels of Re_Hf in monoclinic HfO₂", "Capture at the (+2/+1) level of Re_Hf in monoclinic HfO₂, alone and with a neighbouring defect", "Capture at the (+2/+1) level of defects on a site of Hf in monoclinic HfO₂", "Capture at the (+2/+1) level of Re on a cation's site, in several hosts"], "method": "Every value is calculated by DFT, and not measured, in our plane-wave PAW DFT code. Each is under its method's name: the screened hybrid HSE06; DD-r²SCAN, which is r²SCAN with a share of 1/ε∞ = 0.22 of unscreened exact exchange; the middle-range hybrid HISS; or plain r²SCAN, whose gap is too narrow. The cell has 144 sites, on r²SCAN's lattice, with one mean-value k-point and smooth cutoffs centred on 510 eV (HSE06 and HISS) and 540 eV (DD-r²SCAN and r²SCAN). Each charge's start came from a search of many sites, shapes and spins in r²SCAN and HSE06. HSE06 relaxed those starts. To find two states that a downhill path joins, one charge's structure is then given the other charge and relaxed. Each method relaxed both states at those spins, and followed each along the line through the minima, with closed shells kept unpolarised. Lower electronic states were searched for at both minima's structures, and not at the other points. The points take a looser SCF tolerance than the default, which moved a test's energy by under 0.2 meV. Where the carrier leaves its orbital on the defect, the difference of the two curves is extended as a straight line. Levels have Kumagai and Oba's correction (Phys. Rev. B 89, 195205), and count from that method's own band edges. The ions beyond the cell are added, as a second vibration that a point charge displaces, to the relaxation energies, Huang–Rhys factors, light, barriers and cross-sections. Cross-sections follow Alkauskas, Yan and Van de Walle (Phys. Rev. B 90, 075202), on each method's anharmonic curves. All take HSE06's electron–phonon coupling with the bands within 26 meV of the edge, uncorrected for the cell's charge, and a point charge's Sommerfeld factor at HSE06's harmonic mean mass. That analysis is by our own code. There is no spin–orbit coupling, dispersion term, vibrational entropy or narrowing of the gap by vibrations.", "lab_check": {"result": "This kind missed most of the marks that were set before it was compared with measurements. Only its levels passed. The figures are HSE06's, mostly for Si, Ge and GaN, and no gate oxide or silicon nitride was checked.", "levels": "Passed in HSE06 and DD-r²SCAN, and missed in the other two. 55 of 57 were found, and missed by 0.13 eV on average (10% of the gap), and by up to 0.67. DD-r²SCAN's missed by 0.13, HISS's by 0.18 and r²SCAN's by 0.28. Differences within a host missed by 0.14 eV, which is 90% of their mean size, though those over 0.2 eV had the right sign in 93% of pairs. The only three in oxides (Ga₂O₃ and ZnO) were all about 0.4 eV too shallow (34 to 71% of their depth). HSE06's gaps of GaN and AlN are 8% too narrow, and the other hybrids' 5 to 16% too wide. Oxides' gaps may be further off.", "relaxation_energies": "Missed. 20 were too large by 0.17 eV on average (53% of the measured mean), as an offset and not a factor, and the other hybrids' were larger still. In GaN about 0.07 eV of that comes from how the measured ones are defined. Changes within a host were good to 28%, and those over 0.1 eV had the right sign in 96% of pairs. Ten phonon energies were 37% too low, largely as they leave out the ions beyond the cell.", "light": "Missed. All 16 energies were too low, by 0.45 eV on average (17%; DD-r²SCAN's missed by 12% and HISS's by 11%) and by up to 1.3 in ZnO, though changes over 0.2 eV within a host all had the right sign. Ten widths in GaN were within 11% on average, but their order was unreliable.", "cross_sections": "Missed badly. 30 of 44 got a value. The 16 that release under three times their relaxation energy were off by a median factor of 10, and by up to 10⁵. The other 14 were off by a median factor of about 6,000, and by up to 10¹⁰ or more, nearly all too low, as were all 7 at attractive centres.", "barriers": "Missed. The cross-sections' own had a value for only 11, which missed by 0.02 eV on average, or as much as their size. Of the 16 classical barriers on the curves, 8 were under 0.1 eV, and the rest were 0.12 to 2.3 eV. So a high barrier or a small cross-section here doesn't show that the real capture is slow."}, "known_error": "A random sample, of 69 levels of 25 defects, was repeated in HSE06 in a cell about twice as large, at one k-point. In gaps over 2 eV the levels moved by 0.3% of the gap on average, the relaxation energies by 1.5% of their mean and the barriers by 5% of theirs. In narrower gaps those were 1.3%, 7% and 27%, the last mostly in a few cases. Cross-sections typically moved under twofold, but at worst by over 10⁵ (in Ge). By the later, fuller set of those repeats, about one in nine distances between the minima, and one in seven Huang–Rhys factors, moved by 10% or more. Searching 26 crossings in all coordinates changed their barriers by about 20% of their mean, and lowered 5 by over 0.1 eV. In a small cell, VASP's HSE06 repeated 172 sums of the two relaxation energies to 0.3% of their mean in the wider gaps, and to 0.5% in the narrower. In one more it ended in another electronic state, and was 55% higher. A barrier that rests on an extended curve is rough. Searching 47 defects again, with three times the random moves, found a state that was over 0.1 eV lower at 5 of their 154 stable charges (3%), all in oxides.", "definitions": "Q is the mass-weighted distance along the straight line from the higher charge's minimum (x = 0) to the lower's (x = 1). A charge's relaxation energy is its energy at the other's structure above its own minimum. Its phonon energy is from the cell's curvature along Q about that minimum, and its Huang–Rhys factor counts the phonons in its relaxation. A barrier on the curves is the least classical energy at which the two states meet, with the carrier at its band's edge. Tunnelling or a crossing off the line can make a real activation energy far lower, and a repulsive centre's field adds to it. Marcus's is (released − λ)²/4λ, for the mean relaxation energy λ, where the two are within twofold. A capture is inverted if it releases more than the final charge's relaxation energy. Light's energies are vertical ones, between the level and that band's edge. They're given where they lie in the gap and both charges keep the carrier on the defect, and don't show that it glows. A width is at half height, for a Gaussian. It takes one vibration along the line for all those in the cell, and so is narrower than they would give wherever soft and stiff ones both take part. A cross-section is for direct capture by many phonons alone, into one final structure, and is the coefficient over √(3kT/m), with the density-of-states mass. It leaves out capture through excited or hydrogen-like states, other vibrations, Auger capture and light, so a real one can be far larger. The carrier is taken to be in its band, though many oxides trap holes by themselves. A host's atom between the sites, with an empty site beside it, has sometimes just swung aside by about 1 Å, with its bonds whole. A small v is a vacancy.", "notes_with_values_in_HSE06_unless_they_name_another_method": ["In this host HSE06 traps a hole with no defect, about 0.11 eV from its band's edge. So a defect binds one only by as much as its level is deeper than that."], "band_gap_eV": {"HSE06": 5.72, "DD-r²SCAN": 6.58, "HISS": 6.58, "r²SCAN": 4.59}, "level_above_valence_band_eV": {"HSE06": 1.85, "DD-r²SCAN": 2.11, "HISS": 2.1, "r²SCAN": 1.29}, "distance_between_the_minima_u½Å": {"HSE06": 2.07, "DD-r²SCAN": 2.1, "HISS": 2.07, "r²SCAN": 1.96}, "longest_move_of_an_atom_Å": {"HSE06": 0.1, "DD-r²SCAN": 0.1, "HISS": 0.1, "r²SCAN": 0.09}, "part_of_each_relaxation_energy_from_ions_beyond_the_cell_eV": 0.28, "states": [{"charge": 2, "net_spin_μB": 1, "structure_in_HSE06": "One Re lies on a 7-fold site of Hf, with 7 O at 1.85 to 2.19 Å.", "relaxation_energy_eV": {"HSE06": 0.95, "DD-r²SCAN": 0.98, "HISS": 1.03, "r²SCAN": 0.85}, "phonon_energy_meV": {"HSE06": 37, "DD-r²SCAN": 38, "HISS": 40, "r²SCAN": 36}, "Huang_Rhys_factor": {"HSE06": 21.0, "DD-r²SCAN": 22.0, "HISS": 22.0, "r²SCAN": 19.0}}, {"charge": 1, "net_spin_μB": 2, "structure_in_HSE06": "One Re lies on a 7-fold site of Hf, with 7 O at 1.94 to 2.12 Å.", "relaxation_energy_eV": {"HSE06": 1.01, "DD-r²SCAN": 1.05, "HISS": 1.1, "r²SCAN": 0.91}, "phonon_energy_meV": {"HSE06": 37, "DD-r²SCAN": 37, "HISS": 39, "r²SCAN": 37}, "Huang_Rhys_factor": {"HSE06": 23.0, "DD-r²SCAN": 24.0, "HISS": 24.0, "r²SCAN": 21.0}}], "electron_capture": {"reaction": "Re_Hf(+2) + e⁻ → Re_Hf(+1)", "centre": "attractive", "energy_released_eV": {"HSE06": 3.87, "DD-r²SCAN": 4.47, "HISS": 4.47, "r²SCAN": 3.29}, "barrier_on_the_curves_eV": {"DD-r²SCAN": "over 2.5"}, "Marcus's_barrier_eV": {"HSE06": 2.14, "DD-r²SCAN": "over 2.5", "HISS": "over 2.5", "r²SCAN": 1.66}, "emitted_light_eV": {"HSE06": 2.86, "DD-r²SCAN": 3.43, "HISS": 3.37, "r²SCAN": 2.38}, "its_width_at_0_K_eV": {"HSE06": 0.54, "DD-r²SCAN": 0.55, "HISS": 0.57, "r²SCAN": 0.52}, "absorbed_light_that_frees_the_carrier_eV": {"HSE06": 4.82, "DD-r²SCAN": 5.45, "HISS": 5.5, "r²SCAN": 4.14}, "doubts_on_the_cross_section": "In HSE06 the capture releases over three times its relaxation energy, where one vibration gives far too little, and other routes usually take over. An attractive centre often captures much faster through its hydrogen-like states.", "direct_multiphonon_cross_section_at_300_K_cm²": {"HSE06": "under 1e-24", "DD-r²SCAN": "under 1e-24", "HISS": "under 1e-24", "r²SCAN": "under 1e-24"}, "in_HSE06": {"coupling_eV_per_u½Å": 0.0017, "coupling_taken_at": "Re_Hf(+1)", "Sommerfeld_factor_at_300_K": 21.0}}, "hole_capture": {"reaction": "Re_Hf(+1) + h⁺ → Re_Hf(+2)", "centre": "repulsive", "energy_released_eV": {"HSE06": 1.85, "DD-r²SCAN": 2.11, "HISS": 2.1, "r²SCAN": 1.29}, "barrier_rests_on_an_extended_curve_in": "HSE06, DD-r²SCAN and HISS", "barrier_on_the_curves_eV": {"r²SCAN": 0.07}, "Marcus's_barrier_eV": {"HSE06": 0.19, "DD-r²SCAN": 0.3, "HISS": 0.25, "r²SCAN": 0.05}, "emitted_light_eV": {"HSE06": 0.9, "DD-r²SCAN": 1.13, "HISS": 1.07, "r²SCAN": 0.45}, "its_width_at_0_K_eV": {"HSE06": 0.5, "DD-r²SCAN": 0.51, "HISS": 0.52}, "absorbed_light_that_frees_the_carrier_eV": {"HSE06": 2.86, "DD-r²SCAN": 3.15, "HISS": 3.2, "r²SCAN": 2.2}, "direct_multiphonon_cross_section_at_300_K_cm²": {"HSE06": 9.9e-21, "DD-r²SCAN": 7.3e-22, "HISS": 2e-21, "r²SCAN": 4.5e-19}, "its_range_among_the_hybrids_in_decades": 1.1, "in_HSE06": {"coupling_eV_per_u½Å": 0.0091, "coupling_taken_at": "Re_Hf(+2)", "Sommerfeld_factor_at_300_K": 0.0014, "coefficient_at_300_K_cm³_per_s": 6.5e-14, "cross_section_cm²": {"150 K": 5.4e-22, "450 K": 6.2e-20}, "its_activation_energy_near_300_K_eV": 0.12}}, "agreement_between_methods": {"the_level_lies": {"in the gap's lower half": "HSE06, DD-r²SCAN, HISS and r²SCAN"}, "the_lower_barrier_on_the_curves_is": {"the hole's": "HSE06, DD-r²SCAN, HISS and r²SCAN"}, "the_electron's_capture_is": {"inverted": "HSE06, DD-r²SCAN, HISS and r²SCAN"}, "the_hole's_capture_is": {"inverted": "HSE06, DD-r²SCAN, HISS and r²SCAN"}, "range_of_λ_among_the_hybrids_as_percent_of_its_mean": 9}, "atoms_in_HSE06": {"orbital_that_takes_the_carrier": "By Löwdin's projections at x = 0.5 and one k-point, which can make like atoms differ, it has 58% on Re1 (mostly d), 13% on O1 (mostly p) and 6% on O2 (mostly p), and 1% on the half of the atoms that is furthest from the defect.", "bonds_and_near_distances_that_change_most_Å_from_+2_to_+1": ["O1–Re1 1.848 → 1.986", "O1–Hf3 2.230 → 2.098", "Hf1–O1 2.242 → 2.150", "Hf4–O2 2.209 → 2.129", "Hf2–O5 2.350 → 2.274", "O4–Re1 1.988 → 2.060"], "columns": "atom | place at x = 0, in Å from the defect's middle | move to x = 1, in Å | moments at x = 0 and 1, in μB | Bader charges likewise", "nearest_atoms": ["Re1 | 0.00 0.00 0.00 | 0.03 -0.04 -0.02 | 0.75 1.51 | 2.93 2.66", "O1 | -1.07 1.35 0.67 | -0.06 0.04 0.04 | 0.03 0.10 | -1.14 -1.26", "O2 | -1.50 -1.11 -0.23 | -0.09 0.01 0.00 | 0.05 0.07 | -1.17 -1.25", "O3 | -0.68 0.57 -1.76 | -0.03 0.04 0.00 | 0.02 0.04 | -1.23 -1.26", "O4 | 1.48 1.00 -0.88 | 0.06 0.03 -0.05 | 0.02 0.05 | -1.27 -1.31", "O5 | 0.57 -1.42 1.30 | 0.04 -0.04 0.07 | 0.04 0.05 | -1.27 -1.32", "O6 | 1.08 0.94 1.56 | 0.01 -0.01 -0.03 | 0.01 0.02 | -1.30 -1.31", "O7 | 1.05 -1.52 -1.17 | -0.01 -0.01 0.02 | 0.01 0.03 | -1.34 -1.34", "Hf1 | -0.40 2.14 2.66 | -0.02 -0.03 -0.05 | 0.01 0.01 | 2.78 2.77", "Hf2 | 1.81 -0.47 3.06 | -0.01 -0.01 -0.01 | 0.00 0.01 | 2.78 2.77", "Hf3 | -2.93 2.56 0.42 | 0.05 -0.03 0.01 | 0.00 0.01 | 2.78 2.78", "Hf4 | -2.88 -2.67 0.48 | 0.02 0.03 -0.02 | 0.01 0.01 | 2.79 2.78"]}, "curves_in_HSE06": {"columns": "x | Q in u½Å | the cell's energy in eV above its own minimum, of Re_Hf(+2) | of Re_Hf(+1). Brackets mark a point that the curve leaves out, as one charge's electrons are changing their state there or before it, and a dash one that wasn't obtained.", "points": ["-1.74 | -3.60 | 2.628 | (6.080)", "-1.32 | -2.72 | 1.422 | 4.228", "-0.89 | -1.84 | 0.618 | 2.734", "-0.45 | -0.93 | 0.151 | 1.566", "0.00 | 0.00 | 0.000 | 0.728", "0.25 | 0.52 | 0.044 | 0.405", "0.50 | 1.03 | 0.171 | 0.178", "0.75 | 1.55 | 0.378 | 0.044", "1.00 | 2.07 | 0.661 | 0.000", "1.44 | 2.99 | 1.341 | 0.137", "1.93 | 3.99 | (2.309) | 0.599", "2.42 | 5.01 | – | 1.404", "2.93 | 6.06 | – | 2.610"]}, "host_crystal": {"primitive_cell_Å": ["5.1136 0.0000 -0.0068", "0.0000 5.1816 0.0000", "-0.8647 0.0000 5.2237"], "supercell_matrix": [[-1, 2, -1], [1, 2, 1], [2, -1, -1]], "nearest_image_Å": 12.4, "means_over_directions_in_r²SCAN": {"optical_permittivity": 4.55, "static_permittivity": 17.6, "mean_longitudinal_optical_phonon_meV": 83}, "masses_of_one_band_and_valley_in_HSE06": {"electron": {"density_of_states": 1.6, "harmonic_mean": 1.3}, "hole": {"density_of_states": 3.1, "harmonic_mean": 2.7}}}, "run_times": ["HSE06 relaxation and search for lower electronic states in our DFT code, 3 runs (144 atoms): 37 to 43 s each on one H100.", "HSE06 in our DFT code: both charges' relaxations, the points of both curves, and the searches for lower electronic states (144 atoms): 305 s on one H100.", "HSE06 relaxation of the perfect supercell, and band edges in the primitive cell, in our DFT code (144 atoms): 19 s on one H200.", "HSE06 electron–phonon couplings with the band edges in our DFT code (144 atoms): 217 s on one H100.", "DD-r²SCAN in our DFT code: both charges' relaxations, the points of both curves, and the searches for lower electronic states (144 atoms): 430 s on one H100.", "DD-r²SCAN relaxation of the perfect supercell, and band edges in the primitive cell, in our DFT code (144 atoms): 17 s on one H200.", "HISS in our DFT code: both charges' relaxations, the points of both curves, and the searches for lower electronic states (144 atoms): 388 s on one H100.", "HISS relaxation of the perfect supercell, and band edges in the primitive cell, in our DFT code (144 atoms): 49 s on one H200.", "r²SCAN in our DFT code: both charges' relaxations, the points of both curves, and the searches for lower electronic states (144 atoms): 1,546 s on 32 vCPUs (AMD EPYC 9755).", "r²SCAN relaxation of the perfect supercell, and band edges in the primitive cell, in our DFT code (144 atoms): 20 s on 32 vCPUs (AMD EPYC)."]}